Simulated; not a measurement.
{"formula": "TiNi", "space_group": "P31m", "property": "electric field gradients and quadrupole couplings", "method": {"name": "r²SCAN", "program": "our DFT code", "known_error": "In our tests on 74 crystals, none a known magnet or with a U, 83 quadrupole couplings lay typically 10% from the measured ones, but small ones can be far off, and in four salts with nearly degenerate d orbitals Fe's Mössbauer splittings were mostly 1.6 to 3 times too large."}, "notes": ["The gradients are for atoms at rest. Vzz is the tensor's principal value of largest size. A coupling is the size of eQVzz/h, for the isotope's tabulated quadrupole moment Q (Stone, IAEA, INDC(NDS)-0833, 2021). A site's number counts its element's sites in the structure's order.", "The gradient at Ni1, Ni2, Ni3 and Ni4 is less sure than the known error says. In our repeats of gradients over 0.3 × 10²¹ V/m² that passed our other checks, our DFT code's and VASP's sizes differed by over a quarter at 17 of 48 sites of Ni and 12 of 44 of Ir, against 4% of all others.", "The gradients are those of the magnetic state, whose order, uneven filling of the orbitals or slight distortion can give a site a gradient or an asymmetry that the structure's symmetry forbids. Where it makes a site's atoms differ, the largest is given. An NQR line leaves out the hyperfine field of that order, which would split it.", "The remaining notes are on the crystal's structure and ground state.", "r²SCAN can give a metal moments that are too large, or that the real one lacks, and can choose the wrong order."], "caution": "Some of these results are doubtful; see the notes after them.", "structure": {"cell": {"a": 7.216, "c": 5.318}, "sites": [["Ti", "1a", 0, 0, 0], ["Ti", "2b", "1/3", "2/3", 0.1133], ["Ti", "3c", 0.3226, 0, 0.7122], ["Ti", "3c", 0.6611, 0, 0.4187], ["Ni", "1a", 0, 0, 0.4565], ["Ni", "2b", "1/3", "2/3", 0.6556], ["Ni", "3c", 0.3094, 0, 0.1899], ["Ni", "3c", 0.64, 0, 0.9282]], "relaxed_in": "r²SCAN", "starting_structure": "a calculated one from the Materials Project"}, "values": {"sites": {"Ti1": {"Vzz_1e21_V_per_m2": 1.82, "asymmetry": 0.0, "Vzz_axis": "along c (towards a neighbouring Ni)", "isotope": "49Ti", "quadrupole_coupling_size_MHz": 10.9, "highest_NQR_line_MHz": 2.33}, "Ti2": {"Vzz_1e21_V_per_m2": 2.16, "asymmetry": 0.0, "Vzz_axis": "along c (towards a neighbouring Ni)", "isotope": "49Ti", "quadrupole_coupling_size_MHz": 12.9, "highest_NQR_line_MHz": 2.77}, "Ti3": {"Vzz_1e21_V_per_m2": 1.19, "asymmetry": 0.22, "Vzz_axis": "at 59° to its shortest bond (to Ni)", "isotope": "49Ti", "quadrupole_coupling_size_MHz": 7.11, "highest_NQR_line_MHz": 1.52}, "Ti4": {"Vzz_1e21_V_per_m2": -1.98, "asymmetry": 0.32, "Vzz_axis": "towards a neighbouring Ni", "isotope": "49Ti", "quadrupole_coupling_size_MHz": 11.9, "highest_NQR_line_MHz": 2.51}, "Ni1": {"Vzz_1e21_V_per_m2": 0.7, "asymmetry": 0.0, "isotope": "61Ni", "quadrupole_coupling_size_MHz": 2.73, "highest_NQR_line_MHz": 1.36}, "Ni2": {"Vzz_1e21_V_per_m2": 0.96, "asymmetry": 0.0, "isotope": "61Ni", "quadrupole_coupling_size_MHz": 3.77, "highest_NQR_line_MHz": 1.89}, "Ni3": {"Vzz_1e21_V_per_m2": 0.71, "asymmetry": 0.9, "isotope": "61Ni", "quadrupole_coupling_size_MHz": 2.79, "highest_NQR_line_MHz": 1.57}, "Ni4": {"Vzz_1e21_V_per_m2": -1.46, "asymmetry": 0.02, "isotope": "61Ni", "quadrupole_coupling_size_MHz": 5.73, "highest_NQR_line_MHz": 2.86}}}, "ground_state": {"method": "r²SCAN", "program": "our DFT code", "energy_above_hull_meV_per_atom": 28, "magnetic_order": "ferromagnetic"}, "notes_on_the_results": {"notes": ["At Ni1, Ni2, Ni3 and Ni4, a coarser mesh of k-points may change the gradient by up to a quarter, or by 0.04 × 10²¹ V/m² where it is small.", "Where the asymmetry is near 1, Vzz's sign and axis say little.", "The remaining notes are on the crystal's structure and ground state.", "The crystal lies 28 meV per atom above another structure of this formula, one from the Materials Project in space group P2_1/m."]}, "run_times": {"this_property": ["Our DFT code, r²SCAN single point with electric field gradients, 2 runs (18 atoms, spin-polarised): 2.1 min (490 k-points) and 3.0 min (750 k-points) on 16 vCPUs (AMD EPYC)."]}}